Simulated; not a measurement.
{"formula": "CuAsBrCl6", "space_group": "P1", "property": "relaxed structure and formation energy", "method": {"name": "r²SCAN+rVV10", "program": "dft", "known_error": "On layered crystals in our tests, it missed measured formation enthalpies by 0.08 eV per atom and volumes by 1.9% on average. Its competing phases and elements may have used any of our builds. Put on one zero, their energies agreed within 0.13 meV per atom in nine of ten, but about one magnetic run in fifty ended in another state."}, "notes": ["The hull is built from a list of measured and predicted phases of these elements, in the same method. Most of those were relaxed by a learned potential and then loosely by DFT, which in a few left the potential's cell as it was.", "In our tests the cohesive energies of 22 transition metals missed by 0.4 eV per atom on average, and a compound carries its elements' errors in proportion.", "A label such as Cl1 counts that element's sites, in the structure's order.", "Our list of phases has no other structure of this formula, so none was compared.", "Its gap is called direct or indirect in the zone of the magnetic cell, which is twice as large as the crystal's primitive cell and folds its bands.", "Without a U, the gap in r²SCAN+rVV10 of a compound with moments on an open d shell can be several times too narrow.", "r²SCAN+rVV10 can choose the wrong magnetic order, or give one to a crystal that really has none."], "caution": "Some of these results are doubtful; see the notes after them.", "values": {"formation_energy_eV_per_atom": -0.619, "energy_above_hull_meV_per_atom": 80, "cohesive_energy_eV_per_atom": 2.46, "band_gap_eV": 0.84, "gap_is_direct": false, "least_direct_gap_eV": 0.95, "density_g_per_cm3": 2.85, "volume_Å3_per_atom": 27.91, "magnetic_order": "antiferromagnetic", "kind_of_order_is_decided_in_this_method": true, "net_moment_μB_per_formula_unit": 0.0, "dimensions_of_bonding": 2, "is_polar": true, "nearest_neighbours_Å": {"As–Cl": 2.17, "Cu–Cl": 2.23, "Br–Cl": 2.36}, "neighbours": {"Cu": "5 Cl (4 at 2.23 to 2.30 and 1 at 3.11 Å) [1 more Cl at 3.33 Å]", "As": "4 Cl (2 at 2.17 to 2.19 and 2 at 2.52 to 2.58 Å, the nearest two 98° apart)", "Br": "2 Cl at 2.36 and 2.42 Å (178° apart)", "Cl1 and Cl2": "1 Cu at 2.23 to 2.27 Å and 1 As at 2.52 to 2.58 Å (Cu–Cl–As 101 to 102°)", "Cl3": "1 As at 2.19 Å and 1 Cu at 3.11 Å (As–Cl–Cu 86°)", "Cl4": "1 As at 2.17 Å", "Cl5 and Cl6": "1 Cu at 2.27 to 2.30 Å and 1 Br at 2.36 to 2.42 Å (Cu–Cl–Br 114 to 117°)"}, "lowest_mixture_of_other_formulas": [{"formula": "AsCl3", "space_group": "P2_12_12_1", "share_of_atoms": 0.444, "formation_energy_eV_per_atom": -0.905, "structure_is_from": "the Materials Project"}, {"formula": "CuCl2", "space_group": "C2/m", "share_of_atoms": 0.333, "formation_energy_eV_per_atom": -0.804, "structure_is_from": "the Materials Project"}, {"formula": "BrCl", "space_group": "Cmcm", "share_of_atoms": 0.222, "formation_energy_eV_per_atom": -0.132, "structure_is_from": "the Materials Project"}], "energy_above_that_mixture_meV_per_atom": 80}, "structure": {"cell": {"a": 6.795, "b": 6.886, "c": 7.235, "alpha": 105.11, "beta": 105.24, "gamma": 119.65}, "sites": [["Cu", "1a", 0, 0, 0], ["As", "1a", 0.644, 0.4068, 0.0331], ["Br", "1a", 0.8503, 0.1151, 0.4891], ["Cl", "1a", 0.0826, 0.8203, 0.2013], ["Cl", "1a", 0.214, -0.0402, 0.8245], ["Cl", "1a", 0.4638, 0.5738, 0.9227], ["Cl", "1a", 0.6191, 0.4627, 0.3327], ["Cl", "1a", 0.7122, -0.0218, 0.7271], ["Cl", "1a", 0.9952, 0.2717, 0.252]], "relaxed_in": "r²SCAN+rVV10", "before_relaxation": {"source": "a calculated one from the Alexandria database", "space_group": "P1", "cell": {"a": 7.272, "b": 7.275, "c": 7.587, "alpha": 101.04, "beta": 104.14, "gamma": 117.26}, "sites": [["Cu", "1a", 0, 0, 0], ["As", "1a", 0.6135, 0.4119, 0.0357], ["Br", "1a", 0.8763, 0.116, 0.492], ["Cl", "1a", 0.005, 0.7559, 0.1425], ["Cl", "1a", 0.2625, 0.025, 0.8795], ["Cl", "1a", 0.4429, 0.5734, 0.9263], ["Cl", "1a", 0.6022, 0.4622, 0.3255], ["Cl", "1a", 0.7754, 0.0348, 0.7581], ["Cl", "1a", 0.9537, 0.2172, 0.2221]]}}, "notes_on_the_results": {"notes": ["DFT reaches this structure both by itself and after a learned potential has taken the relaxation's first steps. No distortion of lower symmetry was looked for, except any that an order of spins or orbitals brings, so the crystal may be unstable against one.", "The crystal's relaxation moved far from the starting structure.", "Through its 5 Cl, Cu shares an edge with 1 As, and a corner with 1 As. Through its 4 Cl, As shares an edge with 1 Cu, and a corner with 1 Cu. That count leaves out Br.", "The strongest bonds, judged by their lengths, form layers, and the shortest contact between those is As–Cl at 3.17 Å.", "The formation energy is relative to fcc Cu, grey As, solid Br₂ and Cl₂ molecules."]}, "run_times": {"relaxation_and_ground_state": ["The learned potential PET-MAD, first guess at the structure, which DFT may not use (9 atoms): 10 s on 4 vCPUs (AMD EPYC).", "r²SCAN+rVV10 single point, 2 runs (9 atoms): 15 s (4×4×4 k-mesh, light settings) and 39 s (36 k-points, spin-polarised) on 4 vCPUs (Intel Xeon).", "r²SCAN+rVV10 single point, 15 runs (spin-polarised): from 6 s (18 atoms, 32 k-points, light settings) to 51 s (9 atoms, 6×6×6 k-mesh) on 16 vCPUs, summing to 4.2 min.", "r²SCAN+rVV10 relaxation, 7 runs (spin-polarised): from 6 s (9 atoms, 48 k-points, 2 steps) to 60 s (18 atoms, 90 k-points, 2 steps) on 16 vCPUs, summing to 3.6 min.", "r²SCAN+rVV10 single point with band energies, 3 runs (18 atoms, 90 k-points, spin-polarised): from 51 s (bands at 154 k-points) to 2.0 min (bands at 67 k-points) on 16 vCPUs, summing to 3.8 min.", "Together these used 3.2 vCPU-hours."]}}